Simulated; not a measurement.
{"formula": "Rb3Pm2AcTe6", "space_group": "C2/m", "property": "effective masses", "method": {"name": "r²SCAN+rVV10 without spin–orbit coupling or phonons, as the bare bands' conductivity masses, averaged over each edge's carriers at 300 K", "program": "Our DFT code and BoltzTraP2 26.3.1", "known_error": "We have no test with 4f electrons in the core, and in our tests against HSE06 with spin–orbit coupling, r²SCAN's mean masses were 8% off for the electrons of 12 semiconductors and 13% off for the holes of nine, which were mostly too light."}, "notes": ["A carrier's mass is the harmonic mean over directions.", "The distance to the next band is the least at one k-point, among the states within 0.1 eV of the edge.", "Spin–orbit coupling on its heavy atoms can change the masses markedly.", "Real 4f levels, which are left out, can lie within the gap, and then take the place of a band edge.", "Coordinates of k are in the reciprocal axes of the conventional cell.", "The remaining notes are on the crystal's structure and ground state.", "Pm is calculated as trivalent, with its 4f electrons held in the core, so their moment and levels are left out. Its PAW file is pslibrary's, regenerated with an added f projector that was set by agreement with VASP.", "The ground state leaves out spin–orbit coupling, which may narrow its gap.", "The gap in r²SCAN+rVV10 is typically 20 to 30% too narrow, by our tests."], "values": {"electron_mass_mₑ": 0.51, "electron_masses_by_direction_mₑ": {"along b": 0.44, "at 5° from a": 0.46, "at 5° from the normal to the ab plane": 0.71}, "electron_density_of_states_mass_mₑ": 1.2, "effective_density_of_conduction_states_at_300_K_per_cm3": 3.3e+19, "conduction_bottom_at": "zone-boundary point k = (0, 1, 0)", "distance_to_the_next_conduction_band_eV": 0.24, "hole_mass_mₑ": 0.65, "hole_masses_by_direction_mₑ": {"along a": 0.48, "along b": 0.48, "normal to the ab plane": 2.4}, "hole_density_of_states_mass_mₑ": 1.2, "effective_density_of_valence_states_at_300_K_per_cm3": 3.2e+19, "valence_top_at": "Γ", "distance_to_the_next_valence_band_eV": 0.0}, "structure": {"cell": {"a": 8.092, "b": 14.017, "c": 8.867, "beta": 107.74}, "sites": [["Rb", "2a", 0, 0, 0], ["Rb", "4g", 0, 0.3368, 0], ["Pm", "4h", 0, 0.1671, 0.5], ["Ac", "2d", 0, 0.5, 0.5], ["Te", "4i", 0.2235, 0, 0.7089], ["Te", "8j", 0.2433, 0.327, 0.7103]], "relaxed_in": "r²SCAN+rVV10", "starting_structure": "a calculated one from the Alexandria database"}, "ground_state": {"method": "r²SCAN+rVV10", "program": "our DFT code", "energy_above_hull_meV_per_atom": 6, "magnetic_order_without_4f_moments": "none"}, "notes_on_the_results": {"notes": ["Two bands meet at the valence top, to within 5 meV."]}, "run_times": {"this_property": ["Our DFT code, r²SCAN+rVV10 single point with band energies, 6 runs (12 atoms, 3×3×3 k-mesh): from 27 s (bands at 260 k-points) to 1.7 min (bands at 320 k-points) on 16 vCPUs, summing to 7.0 min.", "BoltzTraP2, band interpolation and Boltzmann transport (12 atoms, 6 bands, 776 irreducible k-points): 19 s on 4 vCPUs (AMD EPYC).", "Together these used 1.9 vCPU-hours."]}}